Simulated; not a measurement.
{"formula": "Ni5IrZn6", "space_group": "Cmmm", "property": "Mössbauer parameters", "of": {"nucleus": "193Ir"}, "method": {"name": "r²SCAN", "program": "dft", "known_error": "These runs use's own PAW data, which differ from the ground state's."}, "notes": ["Spin–orbit coupling is left out, which can move the gradients at and beside Ir. In our tests it moved some heavy elements' by next to nothing, and Bi's in Bi₂Se₃ by over half."], "structure": {"cell": {"a": 4.072, "b": 12.213, "c": 5.762}, "sites": [["Ni", "2a", 0, 0, 0], ["Ni", "4i", 0, 0.332, 0], ["Ni", "4j", 0, 0.3345, 0.5], ["Ir", "2d", 0, 0, 0.5], ["Zn", "4l", 0, 0.5, 0.2378], ["Zn", "8n", 0, 0.1703, 0.2463]], "relaxed_in": "r²SCAN", "starting_structure": "a calculated one from the Alexandria database"}, "values": {"sites": {"Ir": {"isomer_shift_mm_per_s": -0.58, "quadrupole_splitting_mm_per_s": 0.22, "Vzz_1e21_V_per_m2": 1.37, "asymmetry": 0.52, "Vzz_axis": "along a"}}}, "ground_state": {"method": "r²SCAN", "program": "dft", "energy_above_hull_meV_per_atom": 3, "magnetic_order": "none"}, "notes_on_the_results": {"notes": ["The parameters are for atoms at rest. Velocities are for the γ ray of 73 keV. The splitting has the sign of eQVzz, for the ground level's tabulated quadrupole moment Q of +751 mb (Stone, IAEA, INDC(NDS)-0833, 2021).", "At Ir, a coarser mesh of k-points changes the quadrupole splitting by 0.01 mm/s.", "By Löwdin's projections in the DFT code, Ir's d orbitals hold 8.57 electrons, and dxy + dx²−y² − (dxz + dyz)/2 − dz² is −0.03, with z along the axis of Vzz. These counts move charge from anions to cations, so they compare only between sites with like neighbours, and to about 0.03 electron. A positive imbalance makes Vzz more positive, but uneven p orbitals, which aren't counted, often outweigh it.", "The isomer shift is against Ir metal, from the density at the nucleus by a straight line that is fitted to the measured shifts of 7 sites. So few sites make the known error itself unsure, and five of them are complex ions, which we calculated in salts of our own choice."]}, "run_times": {"this_property": ["r²SCAN single point with electric field gradients (12 atoms, 1,344 k-points): 92 s on 4 vCPUs (Intel Xeon).", "r²SCAN single point with electric field gradients on a coarser k-mesh as a check (12 atoms, 576 k-points): 20 s on 4 vCPUs (Intel Xeon).", "r²SCAN single point (12 atoms, 576 k-points): 71 s on 4 vCPUs (AMD EPYC).", "Together these used 12 vCPU-minutes."]}}